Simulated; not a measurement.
{"formula": "SrMg11Pt", "space_group": "C2/m", "property": "optical response and colour of a metal", "method": {"name": "r²SCAN", "program": "dft", "known_error": "In our tests on 21 metals, its reflectance near 633 nm missed the measured one by 4 percentage points in the median, but by 19 to 28 in copper, TiN and AuAl₂, and in an earlier test by 38 in VN."}, "notes": ["The spectrum is that of independent particles, without local fields or spin–orbit coupling. The free electrons' damping isn't calculated, but taken as 0.1 eV. The transitions between bands are smeared by 0.1 eV, and their lifetimes, which would smooth peaks and dips, are left out.", "A reflectance is a flat surface's at normal incidence, and the colour is that of its mirror reflection in daylight. They and ε are means over polarisations. The film is free-standing and has that mean ε, and the sunlight is AM1.5G. The sphere is far smaller than the wavelength, and a value for a range is a mean over photon energy.", "The lowest plasmon is taken as the first energy at which ε₁ rises through zero with an ε₂ under 2, or under 5 if that zero is sharp. The strongest peak of energy loss can lie far higher. Over 8 eV ε₁ often grazes zero, so the plasmon can be many eV wide, and another zero could have counted. Its energy hasn't been tested against measurement."], "structure": {"cell": {"a": 5.733, "b": 14.449, "c": 7.731, "beta": 110.58}, "sites": [["Sr", "2a", 0, 0, 0], ["Mg", "2c", 0, 0, 0.5], ["Mg", "4e", 0.25, 0.25, 0], ["Mg", "8j", 0.0973, 0.3954, 0.2281], ["Mg", "8j", 0.1935, 0.1688, 0.3642], ["Pt", "2d", 0, 0.5, 0.5]], "relaxed_in": "r²SCAN", "starting_structure": "a calculated one from the Alexandria database"}, "values": {"unscreened_plasma_energy_of_free_electrons_eV": 4.72, "least_unscreened_plasma_energy_over_polarisations_eV": 4.45, "polarisation_of_plasmon_and_onset": "in the direction in which the crystal conducts best", "lowest_plasmon_eV": 10.69, "interband_onset_eV": null, "reflectance_percent": {"450 nm": 75, "550 nm": 76, "633 nm": 77, "650 nm": 78}, "permittivity_at_633_nm": {"ε1": -18, "ε2": 14}, "interband_ε2": {"0.5 eV": 128, "0.75 eV": 70, "1 eV": 40, "1.25 eV": 29, "1.5 eV": 22, "2 eV": 13, "3 eV": 5.7, "5 eV": 1.8}, "plasmonic_quality_−ε1/ε2_at_633_nm": 1.3, "colour_CIELAB": {"L*": 90, "a*": 0, "b*": 1, "C*": 1}, "sunlight_absorbed_by_an_opaque_piece_percent": 21, "daylight_through_a_10_nm_film_percent": 28, "width_of_hyperbolic_range_eV": 0.0, "absorption_of_a_small_sphere_in_water_um2_per_um3": {"400 to 700 nm": 15, "700 to 1350 nm": 2.8}, "mean_interband_ε2_from_800_to_2500_nm": 51}, "ground_state": {"method": "r²SCAN", "program": "dft", "energy_above_hull_meV_per_atom": 35, "magnetic_order": "none"}, "notes_on_the_results": {"notes": ["The free electrons' plasma energy is 4.72 eV (5.0 along a, 4.7 perpendicular to the ab plane and 4.4 along b). The plasmon is given for light polarised in the direction in which the crystal conducts best. With the transitions between bands, the lowest plasmon lies at 10.69 eV, where that polarisation's ε₁ rises through zero and ε₂, with the free electrons' part, is 0.35.", "For light polarised in the direction in which the crystal conducts best, the ε₂ of the transitions between bands is already over 1 at 0.3 eV, the lowest energy that is looked at, so no onset is given. A clear window, in which it stays under 1 just above the plasmon, is looked for only where the plasmon lies under 5 eV.", "The absorption of a small sphere of it in water has no strong, clear peak between 0.5 and 5 eV, but rises to 295 μm² per μm³ by 5 eV. The sphere's plasmon needs ε₁ near −3.5 and a small ε₂."]}, "run_times": {"this_property": ["r²SCAN single point with independent-particle optics (13 atoms, 240 k-points, 166 bands, k·p interpolation between the k-points): 78 s on 16 vCPUs (AMD EPYC)."]}}